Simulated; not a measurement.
{"formula": "InBO3", "space_group": "R-3c", "property": "point defect", "of": {"defect": "Ge on B's site"}, "method": {"name": "HSE06 supercell at one k-point, with the atoms held where r²SCAN left them after a search in PBEsol, and corrected for its size", "program": "VASP 6.6.1, with our DFT code for the band gap and the permittivities, and pydefect 0.10.1 for the correction", "known_error": "Twenty donors' levels were 0.13 eV from measured ones on average, but the eight deeper than 0.1 eV were 0.3 off and the worst 1.2."}, "notes": ["Charges from +1 to −1 were calculated, in a supercell of 80 atoms whose images lie 9.7 Å apart. There, at one mean-value k-point, away from Γ, VASP relaxed seven defect structures with PBEsol, and then, with r²SCAN, the best at each charge that the defect held. A relaxation stops, often at its first step in the second functional, once it is predicted to gain under 4 meV more in the first or 8 meV in the second, and that gain is counted. One that runs out of steps may have up to 50 meV left. The size correction (after Kumagai and Oba) uses a static permittivity of 9.3 to 9.5 by axis.", "Only the nearest neighbours are listed, so longer bonds may be left out.", "The remaining notes are on the crystal's structure and ground state.", "The gap in r²SCAN is typically 20 to 30% too narrow, by our tests."], "caution": "Some of these results are doubtful; see the notes after them.", "structure": {"cell": {"a": 4.841, "c": 15.511}, "sites": [["In", "6b", 0, 0, 0], ["B", "6a", 0, 0, 0.25], ["O", "18e", 0.2844, 0, 0.25]], "relaxed_in": "r²SCAN", "starting_structure": "a measured one from the Crystallography Open Database"}, "values": {"host_band_gap_eV": 4.7, "stable_charges": [1, 0, -1], "transition_levels": [{"charges": "+1/0", "above_valence_band_eV": 4.01, "below_conduction_band_eV": 0.69}, {"charges": "0/-1", "above_valence_band_eV": 4.09, "below_conduction_band_eV": 0.61}]}, "ground_state": {"method": "r²SCAN", "program": "our DFT code", "energy_above_hull_meV_per_atom": 0, "magnetic_order": "none"}, "notes_on_the_results": {"notes": ["VASP then ran HSE06 on three of the defect's structures and on the perfect cell, with the atoms held. Those are the states that were stable in r²SCAN or might become so, and the hybrid hasn't tested any other charge. The valence-band top is the perfect cell's highest level, moved by r²SCAN's step from its k-point to the true top, and the gap of 4.7 eV is HSE06's by our DFT code.", "As the Fermi level rises through the gap, the defect's charge goes from +1 to 0, then −1. (+1/0) lies 4.01 eV above the valence-band top and 0.69 eV below the conduction-band bottom. (0/−1) lies 4.09 eV above the valence-band top and 0.61 eV below the conduction-band bottom.", "Counting from the valence-band top, the study from r²SCAN's energies, in the same gap, has (+1/0) at 3.37 eV; (0/−1) unsettled at 4.62 eV. That study's energy at a charge of 0 isn't plain r²SCAN's, whose self-interaction tends to spread a carrier. The trapped electron's energy is taken from its orbital, as calculated in the same structure without that carrier. Not all of that study's levels are settled.", "At a charge of +1, it has 3 O at 1.77 Å, where B had 3 O at 1.38 Å, and lies 0.9 Å off the site. At a charge of 0, with one unpaired electron and 44% of the atoms' spin on one Ge, it has 3 O at 1.79 Å, where B had 3 O at 1.38 Å, and lies 0.6 Å off the site. At a charge of −1, it has 3 O at 1.84 Å, where B had 3 O at 1.38 Å, and lies 0.7 Å off the site.", "With self-interaction taken out, the study in r²SCAN traps an electron 1.33 eV from the conduction-band bottom, at a charge of 0. Methods can differ by half an eV or more on such a carrier, even on one structure.", "The charge 0 is stable by only 0.04 eV, which is within this method's error, so it may not be stable at all. HSE06 often makes so wide a gap too narrow, by a few tenths of an eV or, in the widest, by over 2 eV, so levels may lie further from one edge or both than is given, and one just inside the true gap may be missed."]}, "run_times": {"this_property": ["Our DFT code, r²SCAN single point (10 atoms, 108 k-points): 4 s on 4 vCPUs (AMD EPYC 9R45).", "Our DFT code, HSE06 single point (10 atoms, 4×4×4 k-mesh): 5 s on 16 vCPUs (AMD EPYC).", "Our DFT code, r²SCAN single point with band energies (10 atoms, 196 k-points, bands at 4 k-points): 6 s on 4 vCPUs (Intel Xeon 6975P-C).", "Our DFT code, r²SCAN DFPT Γ-point phonons, permittivity and Born charges with their ground state (10 atoms, 108 k-points, further k-points of its own for the field's response): 21 s on 4 vCPUs (Intel Xeon 6975P-C).", "pydefect, finite-size charge corrections, 11 runs: 2 to 3 s each on 4 vCPUs, summing to 27 s.", "Its runs, timed or not, include those on the perfect crystal, and the semilocal search for the defect's structures."]}}